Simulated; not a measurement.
{"formula": "InAl2As3", "space_group": "Cc", "property": "Bader charges", "method": {"name": "r²SCAN+rVV10, with Bader's analysis of the density", "program": "our DFT code", "known_error": "In our tests on over 100 crystals, our DFT code's and VASP's mean charges of an element differed by 0.01 e in the median, and by about 0.3 e at most, in perchlorates, where our DFT code's match a calculation with all the electrons."}, "notes": ["Sites are numbered by element in the order of the structure's list, and are given only where an element's atoms differ by 0.05 e or more.", "A Bader charge is not an oxidation state: in a salt it's usually smaller, and in an alloy it also counts how the atoms share the space.", "Our own script averages the atoms' charges, and gives any maximum of the density on a bond between two like atoms of a non-metal or metalloid to those atoms.", "The remaining notes are on the crystal's structure and ground state.", "The gap in r²SCAN+rVV10 is typically 20 to 30% too narrow, by our tests."], "structure": {"cell": {"a": 7.094, "b": 12.305, "c": 7.089, "beta": 109.35}, "sites": [["In", "4a", 0, 0.0863, 0], ["Al", "4a", 0.0007, 0.2534, 0.5007], ["Al", "4a", 0.0005, 0.4172, 1.0001], ["As", "4a", 0.1076, 0.4178, 0.3676], ["As", "4a", 0.1329, 0.2605, 0.8694], ["As", "4a", 0.1367, 0.0926, 0.3902]], "relaxed_in": "r²SCAN+rVV10", "starting_structure": "a calculated one from the Alexandria database"}, "values": {"mean_charges_e": {"In": 0.84, "Al": 2.08, "As": -1.67}, "charges_of_unlike_sites_e": {"As1": -1.76, "As2": -1.76, "As3": -1.47}, "mean_basin_volumes_Å3": {"In": 22.5, "Al": 7.4, "As": 36.2}}, "ground_state": {"method": "r²SCAN+rVV10", "program": "our DFT code", "energy_above_hull_meV_per_atom": 3, "magnetic_order": "none"}, "run_times": {"this_property": ["Our DFT code, r²SCAN+rVV10 single point with Bader charges (12 atoms, 135 k-points): 19 s on 16 vCPUs (AMD EPYC)."]}}